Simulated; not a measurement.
{"formula": "Cu2ZnGeS4", "space_group": "I-4", "property": "relaxed structure and ground state", "method": {"name": "r²SCAN+rVV10", "program": "dft", "in_general": "The crystal is relaxed with density functional theory in a plane-wave PAW code, using r²SCAN+rVV10, with spin. That is r²SCAN, a meta-GGA functional, with the nonlocal rVV10 term for dispersion forces. DFT starts from a learned potential's guess (PET-MAD or PET-OMat) where that lies near the starting structure, and from the starting structure too where the guess goes far. A few collinear magnetic orders are tried wherever a moment survives, and the relaxation keeps the starting symmetry unless such an order lowers it. All this is at 0 K, for perfectly ordered crystals, without zero-point energy, spin–orbit coupling or a Hubbard U."}, "structure": {"cell": {"a": 5.285, "c": 10.486}, "sites": [["Cu", "2a", 0, 0, 0], ["Cu", "2c", 0, 0.5, 0.25], ["Zn", "2b", 0, 0, 0.5], ["Ge", "2d", 0, 0.5, 0.75], ["S", "8g", 0.2427, 0.2495, 0.873]], "relaxed_in": "r²SCAN+rVV10", "starting_structure": "a calculated one from the Materials Cloud three-dimensional crystals database, as copied in the data set Massive Atomic Diversity", "before_relaxation": {"space_group": "I-4", "cell": {"a": 5.267, "c": 10.484}, "sites": [["Cu", "2a", 0, 0, 0], ["Cu", "2c", 0, 0.5, 0.25], ["Zn", "2b", 0, 0, 0.5], ["Ge", "2d", 0, 0.5, 0.75], ["S", "8g", 0.2442, 0.2461, 0.8736]]}}, "values": {"volume_Å3_per_atom": 18.31, "density_g_per_cm3": 4.46, "formation_energy_eV_per_atom": -0.566, "cohesive_energy_eV_per_atom": 3.86, "band_gap_eV": 1.04, "least_direct_gap_eV": 1.04, "magnetic_order": "none"}, "notes_on_the_results": {"notes": ["Relaxed Cu₂ZnGeS₄: space group I-4, 8 atoms in the primitive cell, 18.31 Å³ per atom, 4.46 g/cm³", "Neighbours: Cu1 has 4 S at 2.27 Å [CuS₄ tetrahedron]. Cu2 has 4 S at 2.29 Å [CuS₄ tetrahedron]. Zn has 4 S at 2.32 Å [ZnS₄ tetrahedron]. Ge has 4 S at 2.25 Å [GeS₄ tetrahedron]. S has 1 Ge at 2.25 Å, 2 Cu at 2.27 and 2.29 Å and 1 Zn at 2.32 Å. The shortest Cu–Cu distance is 3.72 Å, Cu–Zn 3.72 Å, Cu–Ge 3.72 Å and Zn–Ge 3.72 Å.", "Formation energy: −0.566 eV per atom, from fcc Cu (space group Fm-3m), hcp Zn (space group P6_3/mmc), Ge (space group Fd-3m) and orthorhombic S₈ (space group Fddd).", "Magnetism: no moments survive from a start with parallel spins.", "Band gap (r²SCAN+rVV10): 1.04 eV, direct, at Γ."]}, "run_times": {"this_calculation": ["r²SCAN+rVV10 single point, 2 runs (8 atoms): 11 s (245 k-points) and 13 s (75 k-points, spin-polarised) on 4 vCPUs (Intel Xeon).", "r²SCAN+rVV10 relaxation (8 atoms, 75 k-points, 5 steps): 8 s on 4 vCPUs (Intel Xeon 6975P-C).", "r²SCAN+rVV10 single point with band energies, 2 runs (8 atoms, 75 k-points): 4 s (bands at 3 k-points) and 16 s (bands at 80 k-points) on 4 vCPUs.", "Together these used 3.5 vCPU-minutes."]}}